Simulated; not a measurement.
{"formula": "MgTiNiCu", "space_group": "F-43m", "property": "relaxed structure and formation energy", "method": {"name": "r²SCAN", "program": "dft", "known_error": "On alloys and other crystals with few anions or none in our tests, it missed measured formation enthalpies by 0.05 eV per atom and volumes by 1.5% on average. Its competing phases and elements may have used any of our builds. Put on one zero, their energies agreed within 0.13 meV per atom in nine of ten, but about one magnetic run in fifty ended in another state."}, "notes": ["A learned potential took the relaxation's first steps, and DFT finished it. No distortion of lower symmetry was looked for, except any that an order of spins or orbitals brings, so the crystal may be unstable against one.", "The hull is built from a list of measured and predicted phases of these elements, in the same method. Most of those were relaxed by a learned potential and then loosely by DFT, which in a few left the potential's cell as it was.", "In our tests the cohesive energies of 22 transition metals missed by 0.4 eV per atom on average, and a compound carries its elements' errors in proportion.", "The states at the Fermi level are averaged over about 0.1 eV.", "Our list of phases has no other structure of this formula, so none was compared."], "structure": {"cell": {"a": 6.05}, "sites": [["Mg", "4a", 0, 0, 0], ["Ti", "4b", 0.5, 0.5, 0.5], ["Ni", "4c", 0.25, 0.25, 0.25], ["Cu", "4d", 0.75, 0.75, 0.75]], "relaxed_in": "r²SCAN", "before_relaxation": {"source": "a calculated one from the Alexandria database", "space_group": "F-43m", "cell": {"a": 6.104}, "sites": [["Mg", "4a", 0, 0, 0], ["Ti", "4b", 0.5, 0.5, 0.5], ["Ni", "4c", 0.25, 0.25, 0.25], ["Cu", "4d", 0.75, 0.75, 0.75]]}}, "values": {"formation_energy_eV_per_atom": -0.161, "energy_above_hull_meV_per_atom": 95, "cohesive_energy_eV_per_atom": 3.9, "band_gap_eV": 0.0, "states_at_fermi_level_per_eV_per_atom": 0.79, "unenhanced_sommerfeld_coefficient_mJ_per_K2_per_mol_of_atoms": 1.87, "density_g_per_cm3": 5.83, "volume_Å3_per_atom": 13.84, "magnetic_order": "none", "dimensions_of_bonding": 3, "is_polar": false, "nearest_neighbours_Å": {"Mg–Ni": 2.62, "Ti–Cu": 2.62, "Ti–Ni": 2.62}, "neighbours": {"Mg": "4 Ni at 2.62 Å, 4 Cu at 2.62 Å and 6 Ti at 3.03 Å", "Ti": "4 Ni at 2.62 Å, 4 Cu at 2.62 Å and 6 Mg at 3.03 Å", "Ni": "4 Ti at 2.62 Å, 4 Mg at 2.62 Å and 6 Cu at 3.03 Å", "Cu": "4 Ti at 2.62 Å, 4 Mg at 2.62 Å and 6 Ni at 3.03 Å"}, "lowest_mixture_of_other_formulas": [{"formula": "TiNi", "space_group": "Cmcm", "share_of_atoms": 0.5, "formation_energy_eV_per_atom": -0.4, "structure_is_from": "the Materials Project"}, {"formula": "MgCu2", "space_group": "Fd-3m", "share_of_atoms": 0.25, "formation_energy_eV_per_atom": -0.126, "structure_is_from": "the Materials Project"}, {"formula": "Mg2Cu", "space_group": "Fddd", "share_of_atoms": 0.25, "formation_energy_eV_per_atom": -0.095, "structure_is_from": "the Materials Project"}], "energy_above_that_mixture_meV_per_atom": 95}, "notes_on_the_results": {"notes": ["The formation energy is relative to hcp Mg, ω-Ti (lower in r²SCAN than its usual form), ferromagnetic fcc Ni and fcc Cu.", "No lower state came from starting with parallel or opposed spins."]}, "run_times": {"relaxation_and_ground_state": ["The learned potential PET-OMat, first guess at the structure, which DFT may not use (4 atoms): 10 s on 4 vCPUs (AMD EPYC).", "r²SCAN single point, 7 runs: from 4 s (4 atoms, 6×6×6 k-mesh, spin-polarised) to 29 s (8 atoms, 256 k-points, spin-polarised, light settings) on 4 vCPUs, summing to 89 s.", "r²SCAN relaxation, 2 runs (4 atoms, 4 steps): 9 s (9×9×9 k-mesh) and 22 s (16×16×16 k-mesh) on 4 vCPUs (AMD EPYC).", "r²SCAN single point with band energies (4 atoms, 9×9×9 k-mesh, bands at 132 k-points): 12 s on 4 vCPUs (AMD EPYC).", "Together these used 9.5 vCPU-minutes."]}}